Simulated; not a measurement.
{"formula": "ZnTe", "space_group": "F-43m", "property": "the optical frequencies, with the atoms that move in each", "method": {"name": "lattice dynamics at Γ, starting from the crystal as relaxed in MS2", "program": "VASP 6.6.1", "run_in": "MS2", "as_run": ["VASP calculated the vibrations at Γ from displacements in MS2, for the relaxed crystal."], "in_general": "The harmonic frequencies at the zone centre of the primitive cell are calculated in the ground state's own method and magnetic order, for a metal or an insulator. They leave out the longitudinal shift, anharmonicity and the rest of the zone, so they can't show that a crystal is stable. Against 15 or more crystals' measurements, r²SCAN's and HSE06's highest frequency was typically 2 or 3% off, more if soft. Our DFT code gives the force constants, or VASP the forces on displaced atoms, from which our own scripts take them. The scripts impose the crystal's symmetry and the acoustic sum rule, and find the modes."}, "notes": ["VASP calculated the vibrations at Γ from displacements in MS2, for the relaxed crystal."], "structure": {"cell": {"a": 6.07}, "sites": [["Zn", "4a", 0, 0, 0], ["Te", "4c", 0.25, 0.25, 0.25]], "relaxed_in": "MS2", "starting_structure": "a measured one from the Crystallography Open Database"}, "values": {"lowest_optical_vibration_at_Γ_in_cm⁻¹": 177, "highest_vibration_at_Γ_without_the_longitudinal_shift_in_cm⁻¹": 177}, "notes_on_the_results": {"notes": ["Optical vibrations at Γ in cm⁻¹: 177 (×3). Its kinetic energy is 66% Zn and 34% Te. In a polar crystal these are the transverse frequencies.", "Each element's frequency in cm⁻¹, if one of its atoms moved in every primitive cell, all in step, with the other atoms held, as a root mean square over sites and directions: Zn 144 and Te 103. The root mean square of all the frequencies at Γ, with the three acoustic ones as zero, is 125 cm⁻¹."]}, "run_times": {"this_calculation": ["VASP, MS2 forces in one displaced cell for Γ phonons, 4 runs (2 atoms, 7×7×7 k-mesh): 34 to 41 s each on 16 vCPUs (AMD EPYC), summing to 2.5 min."]}}